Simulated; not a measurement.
{"formula": "Zr7In3N2", "space_group": "Cmmm", "property": "relaxed structure and formation energy", "method": {"name": "r²SCAN", "program": "dft", "known_error": "On alloys and other crystals with few anions or none in our tests, it missed measured formation enthalpies by 0.05 eV per atom and volumes by 1.5% on average. Its competing phases and elements may have used one too. Put on one zero, their energies agreed within 0.13 meV per atom in nine of ten, but about one magnetic run in fifty ended in another state."}, "notes": ["A learned potential took the relaxation's first steps, and DFT finished it. No distortion of lower symmetry was looked for, except any that an order of spins or orbitals brings, so the crystal may be unstable against one.", "The hull is built from a list of measured and predicted phases of these elements, in the same method. Most of those were relaxed by a learned potential and then loosely by DFT, which in a few left the potential's cell as it was.", "In our tests the cohesive energies of 22 transition metals missed by 0.4 eV per atom on average, and a compound carries its elements' errors in proportion.", "The states at the Fermi level are averaged over about 0.1 eV.", "A label such as Zr1 counts that element's sites, in the structure's order.", "The formation energy is relative to ω-Zr (lower in r²SCAN than its usual form), tetragonal In and N₂ molecules.", "Our list of phases has no other structure of this formula, so none was compared."], "structure": {"cell": {"a": 4.428, "b": 23.437, "c": 4.411}, "sites": [["Zr", "2a", 0, 0, 0], ["Zr", "4i", 0, 0.1994, 0], ["Zr", "4i", 0, 0.3997, 0], ["Zr", "4j", 0, 0.0987, 0.5], ["In", "2c", 0.5, 0, 0.5], ["In", "4j", 0, 0.3026, 0.5], ["N", "4i", 0, 0.1, 0]], "relaxed_in": "r²SCAN", "before_relaxation": {"source": "a calculated one from the Alexandria database", "space_group": "Cmmm", "cell": {"a": 4.472, "b": 23.374, "c": 4.445}, "sites": [["Zr", "2a", 0, 0, 0], ["Zr", "4i", 0, 0.1996, 0], ["Zr", "4i", 0, 0.3994, 0], ["Zr", "4j", 0, 0.099, 0.5], ["In", "2c", 0.5, 0, 0.5], ["In", "4j", 0, 0.3026, 0.5], ["N", "4i", 0, 0.1, 0]]}}, "values": {"formation_energy_eV_per_atom": -0.884, "energy_above_hull_meV_per_atom": 72, "cohesive_energy_eV_per_atom": 5.6, "band_gap_eV": 0.0, "states_at_fermi_level_per_eV_per_atom": 0.52, "unenhanced_sommerfeld_coefficient_mJ_per_K2_per_mol_of_atoms": 1.23, "density_g_per_cm3": 7.33, "volume_Å3_per_atom": 19.07, "magnetic_order": "none", "dimensions_of_bonding": 3, "is_polar": false, "nearest_neighbours_Å": {"Zr–N": 2.21, "Zr–In": 3.13}, "neighbours": {"Zr1, Zr3 and Zr4": "2 N at 2.21 to 2.34 Å (178 to 180° apart), 4 In at 3.13 to 3.22 Å and 8 Zr at 3.13 to 3.23 Å", "Zr2": "1 N at 2.33 Å, 6 In (4 at 3.13 and 2 at 3.27 Å) and 6 Zr (2 at 3.21, 2 at 3.23 and 2 at 3.25 Å)", "In1": "12 Zr (4 at 3.13, 4 at 3.20 and 4 at 3.22 Å) [cuboctahedron]", "In2": "10 Zr at 3.13 to 3.27 Å and 2 In at 3.31 Å [cuboctahedron]", "N": "6 Zr (4 at 2.21, 1 at 2.33 and 1 at 2.34 Å) [NZr₆ octahedron]"}, "lowest_mixture_of_other_formulas": [{"formula": "Zr3InN", "space_group": "Cmcm", "share_of_atoms": 0.833, "formation_energy_eV_per_atom": -1.06, "structure_is_by_analogy": true}, {"formula": "ZrIn", "space_group": "P4/mmm", "share_of_atoms": 0.167, "formation_energy_eV_per_atom": -0.434, "structure_is_from": "the Materials Project"}], "energy_above_that_mixture_meV_per_atom": 72}, "notes_on_the_results": {"notes": ["No lower state came from starting with parallel or opposed spins. The first, coarse run had moments, which died in the relaxation."]}, "run_times": {"relaxation_and_ground_state": ["The learned potential PET-MAD, first guess at the structure, which DFT may not use (12 atoms): 13 s on 4 vCPUs (Intel Xeon).", "r²SCAN single point, 9 runs (12 atoms): from 13 s (160 k-points, light settings) to 64 s (128 k-points, spin-polarised, light settings) on 4 vCPUs (AMD EPYC), summing to 4.1 min.", "r²SCAN single point, 5 runs: from 10 s (12 atoms, 495 k-points) to 56 s (24 atoms, 98 k-points, spin-polarised, light settings) on 16 vCPUs (AMD EPYC), summing to 2.8 min.", "r²SCAN relaxation, 2 runs (12 atoms, 243 k-points, spin-polarised, 6 steps): 37 to 48 s each on 16 vCPUs (AMD EPYC).", "r²SCAN single point with band energies (12 atoms, 243 k-points, bands at 177 k-points): 13 s on 16 vCPUs (AMD EPYC).", "Together these used 88 vCPU-minutes."]}}